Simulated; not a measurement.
{"formula": "Pd3Au2Al4", "space_group": "C2/m", "property": "Bader charges", "method": {"name": "r²SCAN, with Bader's analysis of the density", "program": "our DFT code", "known_error": "In our tests on over 100 crystals, our DFT code's and VASP's mean charges of an element differed by 0.01 e in the median, and by about 0.3 e at most, in perchlorates, where our DFT code's match a calculation with all the electrons."}, "notes": ["Sites are numbered by element in the order of the structure's list, and are given only where an element's atoms differ by 0.05 e or more.", "A Bader charge is not an oxidation state: in a salt it's usually smaller, and in an alloy it also counts how the atoms share the space.", "Our own script averages the atoms' charges, and gives any maximum of the density on a bond between two like atoms of a non-metal or metalloid to those atoms.", "Electrons between the atoms, as in an electride, count as an atom's unless the density has a maximum there.", "The values leave out spin–orbit coupling."], "structure": {"cell": {"a": 7.521, "b": 4.355, "c": 8.251, "beta": 89.73}, "sites": [["Pd", "2a", 0, 0, 0], ["Pd", "4i", 0.3328, 0, 0.4155], ["Au", "4i", 0.3335, 0, 0.7803], ["Al", "4i", -0.0007, 0, 0.3347], ["Al", "4i", 0.3332, 0, 0.1056]], "relaxed_in": "r²SCAN", "starting_structure": "a calculated one from the Alexandria database"}, "values": {"mean_charges_e": {"Pd": -1.25, "Au": -1.77, "Al": 1.82}, "charges_of_unlike_sites_e": {"Pd1": -1.53, "Pd2": -1.1, "Al1": 1.7, "Al2": 1.94}, "mean_basin_volumes_Å3": {"Pd": 20.2, "Au": 23.7, "Al": 6.8}}, "ground_state": {"method": "r²SCAN", "program": "our DFT code", "energy_above_hull_meV_per_atom": 99, "magnetic_order": "none"}, "notes_on_the_results": {"notes": ["The remaining notes are on the crystal's structure and ground state.", "The crystal's structure is within 0.1 Å of space group P-3m1."]}, "run_times": {"this_property": ["Our DFT code, r²SCAN single point with Bader charges (9 atoms, 720 k-points): 15 s on 16 vCPUs (Intel Xeon)."]}}